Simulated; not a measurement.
{"material": "amorphous Hf₈₉Mg₁₁ oxide", "family": "amorphous high-κ oxides", "design": {"base": "Hf", "second": "Mg", "second_percent": 11, "third": null, "third_percent": 0, "fourth": null, "fourth_percent": 0, "nitrogen": 0}, "nominal_atomic_percent": {"Hf": 30.8, "Mg": 3.81, "O": 65.4}, "method": "One cell of this glass, which learned potentials quenched from the melt and DFT then relaxed. One cell's values scatter about the glass's. Springs kept the hot anions from pairing. So fast a quench leaves more disorder than a real glass has, and the composition may really crystallise or unmix. VASP then calculated the cells in r²SCAN+rVV10 at one k-point, without spin. A cell counts as relaxed if no force is over 0.15 eV/Å. A learned potential proposes how the ions follow a strain or a field, and directions in which it slides are pinned. That can leave one cell's modulus a fifth too high. The moduli are Voigt's averages, an upper bound. Neighbours are counted within 1.32 times the cation's usual distance to its three nearest anions, and their means are over the cations. The mean bond length averages each kind of bond's median. The formation energy is from the elements' crystals and molecules, whose runs had their own cutoff and k-meshes, with no correction. The electrons' responses are plain r²SCAN's. The spectrum is of independent electrons on a finer mesh, with the empty bands raised by HSE06's shift. Tauc's line is fitted where α is 30,000 to 200,000 per cm, and no gap is given where it ends well below the cells' lowest transitions. The index is at 633 nm, from ε∞ in a finite field, with that spectrum's dispersion.", "check_against_measurements": {"summary": "Against measurements on dense films and bulk glasses of oxides and oxynitrides, this method's mean error, and its root-mean-square error in a change, were: density 1% low and 5% (45 cases); Young's modulus 18% low and 21% (29 cases); index 1% high and 3% (34 cases); dielectric constant κ 3% low and 37% (76 cases); Tauc gap 13% low and 23% (31 cases, and 1 with no value). Over amorphous materials of all sorts, they were 1% high and 2% for 50 bond lengths, and 1% high and 13% for 53 coordination numbers. No formation energy or thermal conductivity was compared.", "properties": {"density": {"bar": "met", "least_change_taken_as_resolved": "12%"}, "Young's modulus": {"bar": "missed, with an error in a change of 21% (23% among films), against a bar of 11% and 64% for predicting no change", "least_change_taken_as_resolved": "26%"}, "refractive index": {"bar": "missed, with an error in a change of 4.1% among films, against a bar of 3.5% and 19% for predicting no change", "least_change_taken_as_resolved": "7%"}, "dielectric constant κ": {"bar": "missed, with an error in a change of 37% (45% among films), against a bar of 15% and 90% for predicting no change", "least_change_taken_as_resolved": "57%"}, "Tauc gap": {"bar": "missed, with an error in a change of 23%, against a bar of 9% and 39% for predicting no change", "least_change_taken_as_resolved": "26%"}, "mean bond length": {"bar": "missed, with an error in a change of 2.7% among films, against a bar of 2% and 22% for predicting no change", "least_change_taken_as_resolved": "4%"}, "mean coordination number": {"bar": "missed, with an error in a change of 13% (15% among films), against a bar of 10% and 69% for predicting no change", "least_change_taken_as_resolved": "17%"}}}, "atoms_in_the_cell": {"Hf": 31, "Mg": 4, "O": 66}, "density_g_per_cm3": 9.163, "youngs_modulus_gpa": 161.532, "mean_coordination": 6.314, "mean_bond_length_angstrom": 2.105, "formation_energy_ev_per_atom": -3.674, "bulk_modulus_gpa": 129.235, "shear_modulus_gpa": 62.528, "failures": [], "structure_from_the_learned_potential": {"cubic_cell_side_angstrom": 10.687, "positions_angstrom": {"Hf": [[6.145, 10.152, 6.312], [1.476, 0.277, 2.984], [6.687, 9.514, 0.851], [9.491, 5.38, 1.742], [2.922, 2.74, 4.789], [5.446, 1.163, 3.754], [6.67, 2.732, 0.513], [4.158, 8.873, 3.276], [3.168, 5.773, 3.591], [9.254, 2.703, 3.921], [2.244, 10.244, 6.638], [7.592, 4.449, 6.395], [2.136, 6.145, 0.345], [4.363, 1.673, 8.299], [1.862, 3.153, 1.366], [0.137, 2.18, 6.627], [9.678, 3.461, 9.32], [4.783, 4.75, 9.092], [8.816, 8.144, 6.686], [0.666, 8.127, 4.791], [6.642, 4.383, 3.219], [2.028, 4.935, 7.314], [9.992, 8.943, 0.671], [4.415, 7.979, 8.766], [5.076, 6.282, 6.178], [7.905, 0.563, 8.977], [0.732, 7.807, 8.556], [7.868, 6.255, 9.245], [1.306, 0.66, 9.946], [5.487, 6.531, 1.104], [7.99, 7.721, 3.391]], "Mg": [[8.691, 10.58, 4.075], [9.702, 1.551, 1.256], [10.673, 5.286, 5.134], [3.891, 10.634, 0.709]], "O": [[0.438, 2.154, 2.732], [5.379, 2.838, 9.611], [2.373, 1.239, 1.037], [3.275, 1.234, 3.462], [6.623, 5.676, 4.921], [8.44, 9.838, 10.387], [0.786, 7.648, 0.069], [8.51, 1.31, 2.736], [9.257, 5.187, 10.411], [9.874, 4.605, 3.52], [0.19, 10.618, 1.199], [4.065, 6.49, 10.235], [7.601, 8.841, 5.126], [4.082, 0.153, 6.93], [3.337, 0.569, 9.575], [3.689, 6.159, 7.735], [1.322, 3.713, 5.732], [1.553, 6.005, 9.079], [5.271, 10.467, 2.118], [7.508, 6.036, 2.392], [4.925, 10.004, 4.651], [0.837, 6.479, 6.625], [8.466, 2.138, 10.431], [4.95, 9.027, 10.412], [5.776, 2.636, 2.31], [4.773, 2.385, 5.225], [5.298, 8.284, 6.946], [6.221, 4.857, 0.059], [8.038, 4.28, 8.432], [6.441, 0.697, 10.619], [0.132, 8.954, 6.675], [4.97, 5.233, 2.585], [4.26, 7.228, 4.535], [0.523, 3.723, 8.12], [9.365, 1.72, 8.119], [9.473, 7.206, 4.861], [0.371, 2.405, 10.584], [3.388, 3.425, 8.01], [3.523, 4.948, 5.463], [5.923, 8.055, 2.446], [9.386, 7.552, 8.707], [1.659, 1.157, 5.41], [2.371, 9.228, 4.868], [0.303, 9.682, 9.511], [9.664, 7.365, 2.067], [7.396, 3.242, 4.664], [7.172, 7.494, 0.149], [9.492, 3.81, 6.0], [8.118, 3.716, 1.856], [0.792, 4.955, 1.298], [10.657, 9.683, 3.741], [2.686, 3.845, 3.099], [8.203, 9.377, 2.302], [5.94, 6.524, 8.681], [7.919, 6.404, 7.045], [3.032, 4.226, 0.123], [7.852, 9.698, 7.575], [9.717, 1.271, 5.229], [5.713, 4.491, 7.182], [6.984, 0.638, 4.934], [2.685, 9.601, 2.123], [1.335, 6.463, 3.94], [2.573, 8.72, 8.122], [6.275, 0.978, 7.826], [1.339, 0.959, 7.898], [3.343, 6.997, 1.894]]}}, "structure_relaxed_by_dft": {"cubic_cell_side_angstrom": 10.661, "positions_angstrom": {"Hf": [[6.125, 10.125, 6.303], [1.475, 0.281, 2.992], [6.681, 9.501, 0.862], [9.469, 5.368, 1.723], [2.923, 2.738, 4.802], [5.45, 1.169, 3.765], [6.638, 2.717, 0.501], [4.142, 8.857, 3.271], [3.183, 5.753, 3.585], [9.222, 2.691, 3.896], [2.207, 10.197, 6.632], [7.558, 4.426, 6.367], [2.13, 6.148, 0.351], [4.347, 1.673, 8.227], [1.871, 3.156, 1.365], [0.135, 2.169, 6.605], [9.652, 3.451, 9.288], [4.748, 4.734, 9.082], [8.793, 8.119, 6.668], [0.671, 8.09, 4.77], [6.631, 4.38, 3.186], [2.025, 4.934, 7.289], [9.958, 8.927, 0.701], [4.395, 7.963, 8.742], [5.089, 6.277, 6.169], [7.886, 0.56, 8.944], [0.721, 7.786, 8.549], [7.837, 6.229, 9.217], [1.312, 0.657, 9.939], [5.485, 6.541, 1.087], [7.96, 7.681, 3.396]], "Mg": [[8.672, 10.54, 4.051], [9.671, 1.549, 1.244], [10.647, 5.268, 5.12], [3.911, 10.632, 0.706]], "O": [[0.424, 2.156, 2.725], [5.356, 2.821, 9.567], [2.38, 1.246, 1.038], [3.282, 1.248, 3.456], [6.63, 5.682, 4.879], [8.426, 9.836, 10.372], [0.776, 7.631, 0.084], [8.455, 1.297, 2.707], [9.256, 5.175, 10.368], [9.822, 4.604, 3.514], [0.198, 10.607, 1.199], [4.042, 6.483, 10.21], [7.571, 8.81, 5.117], [4.064, 0.085, 6.942], [3.343, 0.574, 9.542], [3.683, 6.162, 7.706], [1.309, 3.711, 5.708], [1.556, 5.99, 9.059], [5.27, 10.449, 2.136], [7.487, 6.026, 2.347], [4.914, 9.99, 4.649], [0.835, 6.48, 6.593], [8.435, 2.13, 10.389], [4.947, 8.968, 10.428], [5.747, 2.644, 2.304], [4.752, 2.309, 5.315], [5.304, 8.259, 6.94], [6.209, 4.844, 0.052], [8.019, 4.266, 8.394], [6.402, 0.693, 10.596], [0.15, 8.941, 6.658], [4.959, 5.24, 2.571], [4.255, 7.217, 4.539], [0.515, 3.728, 8.086], [9.34, 1.709, 8.082], [9.451, 7.182, 4.862], [0.371, 2.408, 10.555], [3.358, 3.431, 7.98], [3.533, 4.916, 5.447], [5.921, 8.04, 2.453], [9.356, 7.518, 8.666], [1.659, 1.151, 5.403], [2.364, 9.222, 4.829], [0.297, 9.655, 9.5], [9.654, 7.338, 2.088], [7.343, 3.22, 4.638], [7.181, 7.485, 0.145], [9.457, 3.783, 5.969], [8.108, 3.698, 1.837], [0.798, 4.945, 1.305], [10.621, 9.651, 3.719], [2.692, 3.83, 3.098], [8.196, 9.342, 2.3], [5.913, 6.503, 8.68], [7.841, 6.397, 7.019], [3.043, 4.225, 0.121], [7.835, 9.671, 7.565], [9.704, 1.256, 5.197], [5.694, 4.483, 7.163], [6.99, 0.627, 4.934], [2.68, 9.595, 2.103], [1.342, 6.429, 3.924], [2.551, 8.689, 8.117], [6.26, 0.985, 7.801], [1.34, 0.962, 7.887], [3.341, 7.004, 1.903]]}}, "run_times": ["melt and quench on the learned potential PET-MAD-S 1.6 (with VASP's single points, to correct its pressure), 6 runs (99 to 101 atoms): 2,919 to 16,110 s each on 4 vCPUs (AMD EPYC, Intel Xeon).", "r²SCAN+rVV10 relaxation in VASP, 6 runs (99 to 101 atoms): 345 to 684 s each on 16 vCPUs (AMD EPYC, Intel Xeon).", "r²SCAN response to a field in VASP, 4 runs (99 to 101 atoms): 1,094 to 2,966 s each on 16 vCPUs (AMD EPYC, Intel Xeon).", "r²SCAN+rVV10 force constants in VASP, 4 runs (99 to 101 atoms): 658 to 938 s each on 16 vCPUs (AMD EPYC).", "r²SCAN+rVV10 elastic constants in VASP, 6 runs (99 to 101 atoms): 872 to 1,685 s each on 16 vCPUs (AMD EPYC, Intel Xeon).", "HSE06 levels in VASP, 4 runs (99 to 101 atoms): 220 to 471 s each on 16 vCPUs (AMD EPYC).", "r²SCAN optical spectrum in VASP, 4 runs (99 to 101 atoms): 482 to 913 s each on 16 vCPUs (AMD EPYC, Intel Xeon)."]}